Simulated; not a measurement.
{"formula": "PaIBr", "space_group": "C2/m", "property": "band gap", "method": {"name": "HSE06, without phonons or spin–orbit coupling", "program": "dft", "known_error": "We have no test on such magnets, and in our tests on four magnetic dioxides of actinides HSE06 missed the measured gap by 0.3 eV on average."}, "notes": ["Whether the gap is direct is judged in the zone of the magnetic cell, which is twice as large as the crystal's primitive cell and folds its bands.", "Spin–orbit coupling, which is left out, splits a partly filled f shell, and may change this gap markedly.", "The remaining notes are on the crystal's structure and ground state.", "Few compounds of Pa have been made, so a missing competing phase is likelier than usual.", "A partly filled 5f shell has several states in r²SCAN, and a calculation can end in one that is up to 0.1 eV per atom above the lowest, with another gap and another ranking of the magnetic orders.", "r²SCAN puts the filled 5f levels of protactinium too high and the empty ones too low, so the real gap may be much wider than r²SCAN's, as it was by 1.5 to 2 eV in our tests of three dioxides.", "r²SCAN+rVV10 can choose the wrong magnetic order, or give one to a crystal that really has none."], "caution": "Some of these results are doubtful; see the notes after them.", "values": {"band_gap_eV": 0.36, "gap_type": "indirect", "least_direct_gap_eV": 0.52, "band_gap_with_spin_orbit_eV": null}, "structure": {"cell": {"a": 16.551, "b": 3.732, "c": 6.456, "beta": 110.54}, "sites": [["Pa", "4i", 0.25, 0, 0.2396], ["I", "4i", 0.3958, 0, 0.7147], ["Br", "4i", 0.1158, 0, 0.7949]], "relaxed_in": "r²SCAN+rVV10", "starting_structure": "a calculated one from the Alexandria database"}, "ground_state": {"method": "r²SCAN+rVV10", "program": "dft", "energy_above_hull_meV_per_atom": 66, "band_gap_eV": 0.27, "band_gap_with_spin_orbit_eV": 0.24, "magnetic_order": "antiferromagnetic"}, "notes_on_the_results": {"notes": ["HSE06's state is the lower of two that were found with the d or f orbitals filled differently, by 11 meV per atom.", "HSE06 with spin–orbit coupling isn't set up here for magnets. The change that the coupling makes in r²SCAN+rVV10 would leave a gap of 0.33 eV, but what it does to this partly filled shell there needn't hold in HSE06.", "The remaining notes are on the crystal's structure and ground state.", "The crystal's relaxation began in space group P-1 with 6 atoms in the primitive cell, and ended within 0.03 Å of the higher symmetry of space group C2/m.", "The ground state's moments on protactinium are the spins alone, without the orbital moments that spin–orbit coupling brings. The real moments on protactinium, and their order, may be quite different, or they may vanish."]}, "run_times": {"this_property": ["HSE06 single point with band energies, 11 runs (12 atoms, 24 k-points, spin-polarised): from 31 min (bands at 14 k-points) to 88 min (bands at 15 k-points) on 16 vCPUs, summing to 12 h.", "PBEsol+U single point, with its SCF unconverged (12 atoms, 8 k-points, spin-polarised): 7.0 min on 4 vCPUs (Intel Xeon).", "PBEsol+U single point, 2 runs (12 atoms, 8 k-points, spin-polarised): 33 s to 8.1 min each on 4 vCPUs (Intel Xeon).", "PBEsol+U search for the lowest filling of the orbitals (12 atoms, 8 k-points, spin-polarised, light settings): 8.4 min on 4 vCPUs (Intel Xeon).", "Together these used 197 vCPU-hours."]}}